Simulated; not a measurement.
{"formula": "SrLa3Pd8", "space_group": "P3m1", "property": "Bader charges", "method": {"name": "r²SCAN, with Bader's analysis of the density", "program": "our DFT code", "known_error": "In our tests on over 100 crystals, our DFT code's and VASP's mean charges of an element differed by 0.01 e in the median, and by about 0.3 e at most, in perchlorates, where our DFT code's match a calculation with all the electrons."}, "notes": ["Sites are numbered by element in the order of the structure's list, and are given only where an element's atoms differ by 0.05 e or more.", "A Bader charge is not an oxidation state: in a salt it's usually smaller, and in an alloy it also counts how the atoms share the space.", "Our own script averages the atoms' charges, and gives any maximum of the density on a bond between two like atoms of a non-metal or metalloid to those atoms.", "Electrons between the atoms, as in an electride, count as an atom's unless the density has a maximum there."], "values": {"mean_charges_e": {"Sr": 1.28, "La": 1.41, "Pd": -0.69}, "charges_of_unlike_sites_e": {"Pd1": -0.66, "Pd2": -0.71, "Pd3": -0.7, "Pd4": -0.69}, "mean_basin_volumes_Å3": {"Sr": 17.2, "La": 21.3, "Pd": 20.1}}, "structure": {"cell": {"a": 5.53, "c": 9.122}, "sites": [["Sr", "1a", 0, 0, 0], ["La", "1a", 0, 0, 0.367], ["La", "1b", "1/3", "2/3", 0.5024], ["La", "1b", "1/3", "2/3", 0.8768], ["Pd", "1c", "2/3", "1/3", 0.4379], ["Pd", "1c", "2/3", "1/3", 0.9374], ["Pd", "3d", 0.4996, 0.5004, 0.1898], ["Pd", "3d", 0.8338, 0.1662, 0.6853]], "relaxed_in": "r²SCAN", "starting_structure": "a calculated one from the Alexandria database"}, "ground_state": {"method": "r²SCAN", "program": "our DFT code", "energy_above_hull_meV_per_atom": 70, "magnetic_order": "none"}, "run_times": {"this_property": ["Our DFT code, r²SCAN single point with Bader charges (12 atoms, 450 k-points): 1.7 min on 4 vCPUs (Intel Xeon)."]}}